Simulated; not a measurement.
{"formula": "MgVZn6", "space_group": "P4/mmm", "property": "orbital make-up of the electronic states", "method": {"name": "r²SCAN, with Löwdin's projections of the states", "program": "our DFT code", "known_error": "In our tests on 61 crystals, our DFT code and VASP agreed within 0.05 eV on a centre and 1 point on a share nine times in ten, but another choice of orbitals often changes a share by 10 to 60% of itself, and typically moves a centre by 0.1 eV, or by 0.3 for an early metal's d and 0.7 for a metal's p."}, "notes": ["Our DFT code projects the states on free atoms' orbitals, made orthogonal by Löwdin's method, and our own script averages over energy, so counts and shares are approximate.", "A shell's centre is the mean energy of the middle 80% of its filled states, over all its element's atoms, and its marks are the means around their 10% and 90% points. Its count includes its share of the bonds, so a formally empty shell has one too.", "In our tests against measurement (in arXiv:1505.05245 and arXiv:2007.11150), r²SCAN put the d states of Zn and Cd 1.6 to 3.2 eV too high.", "Energies are from the Fermi level, and states are counted down to −17 eV. A shell may have gaps between its marks, so its centre is a mean and needn't be a level. Weight in a distant band can pull a mark far out, and the centre too.", "Densities of states are of both spins, and are converged to about 5%, except beside narrow peaks and in dips. Those at the Fermi level are averaged over about 0.1 eV, so beside a steep edge they take in its tail.", "The remaining notes are on the crystal's structure and ground state.", "r²SCAN can give a metal moments that are too large, or that the real one lacks, and can choose the wrong order."], "caution": "Some of these results are doubtful; see the notes after them.", "structure": {"cell": {"a": 3.835, "c": 8.071}, "sites": [["Mg", "1a", 0, 0, 0], ["V", "1b", 0, 0, 0.5], ["Zn", "1c", 0.5, 0.5, 0], ["Zn", "1d", 0.5, 0.5, 0.5], ["Zn", "4i", 0, 0.5, 0.2574]], "relaxed_in": "r²SCAN", "starting_structure": "a calculated one from the Alexandria database"}, "values": {"filled_shells": {"V 3d": {"electrons_per_atom": 4.3, "centre_eV": -1.38, "lower_mark_eV": -4.1, "upper_mark_eV": -0.4}, "Zn 3d": {"electrons_per_atom": 10.0, "centre_eV": -7.59, "lower_mark_eV": -8.1, "upper_mark_eV": -7.1}}, "states_at_the_fermi_level_per_eV_per_atom": 0.29, "mean_states_per_eV_per_atom_in_ranges_from_the_fermi_level": {"−1.5 to 0 eV": 0.48, "−0.3 to 0 eV": 0.35, "0 to 0.3 eV": 0.29, "0 to 1.5 eV": 0.36}, "shares_at_the_fermi_level_percent": {"V 3d": 37, "Zn 3d": 2, "the rest": 62}, "states_at_the_fermi_level_per_eV_per_atom_of_its_element": {"V 3d": 0.86, "Zn 3d": 0.007}}, "ground_state": {"method": "r²SCAN", "program": "our DFT code", "energy_above_hull_meV_per_atom": 68, "magnetic_order": "antiferromagnetic"}, "notes_on_the_results": {"notes": ["Within 1.5 eV of the Fermi level the density of states, per eV and atom and averaged over about 0.1 eV, is highest (0.69) at −0.95 eV. It stays above half of that from −1.88 to −0.12 eV, which reaches beyond those 1.5 eV. Within 1.5 eV of the Fermi level it is lowest (0.29) at +0.05 eV.", "The rest of the states lies in shells that aren't named, such as most elements' outer s, or in no orbital, as between the atoms. At the Fermi level it is so large that the named shells are a poor description. Most metals' empty p shells aren't projected on, so their neighbours' counts and shares take in part of that weight.", "The remaining notes are on the crystal's structure and ground state.", "In its magnetic order, a distortion strains the crystal by up to 2.6% and shifts atoms by up to 0.01 Å, which is averaged out in the structure that is given."]}, "run_times": {"this_property": ["Our DFT code, r²SCAN single point with density of states (16 atoms, 250 k-points, 1,296-point k-mesh for the density of states, spin-polarised): 51 s on 16 vCPUs (AMD EPYC)."]}}